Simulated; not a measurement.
{"formula": "WMoCr", "space_group": "I4mm", "property": "magnetic ground state among collinear orders", "method": {"name": "r²SCAN", "program": "dft", "known_error": "On metals of V to Ni other than oxides and halides in our tests, it told rightly whether a magnet has a net moment or is an antiferromagnet in 82 of 96, made strong magnets' net moments 14% too large on average, and gave moments to 13 of 22 that have no magnetic order. Its competing phases and elements may have used any of our builds. Put on one zero, their energies agreed within 0.13 meV per atom in nine of ten, but about one magnetic run in fifty ended in another state."}, "notes": ["The moments are spins alone, and a site's is that within a sphere whose radius is about 0.4 of its atom's shortest bond.", "The values with spin–orbit coupling rest on a further run, with no atom moved and the spins started along c. All the others leave it out.", "r²SCAN puts the magnetic metals Cr, Fe and Co too low in energy beside many of their compounds, so one that has been made can seem unstable, most of all where that element is among its competing phases.", "Plain r²SCAN's moments in the antiferromagnetic metals that we tested were about right where the measured ones are large, but 1 to 2 μB too high where those are about 2 μB or less. Plain r²SCAN also gives moments, small or large, to many metals that have no magnetic order."], "caution": "Some of these results are doubtful; see the notes after them.", "values": {"magnetic_order": "antiferromagnetic", "kind_of_order_is_decided_in_this_method": false, "net_moment_μB_per_formula_unit": 0.0, "site_moments_μB": {"W": [0.24, -0.24], "Mo": [0.29, -0.29], "Cr": [0.66, -0.66]}, "with_spin_orbit": {"sizes_of_spin_moments_μB": {"W": 0.23, "Mo": 0.28, "Cr": 0.63}}, "without_it_on_the_same_k_points": {"sizes_of_spin_moments_μB": {"W": 0.22, "Mo": 0.27, "Cr": 0.62}}, "list_of_orders": [{"order": "the ground state's order (spins opposed in all of the Cr–Mo pairs at 2.63 Å)", "energy_meV_per_magnetic_atom": -2.1}, {"order": "no moments", "energy_meV_per_magnetic_atom": 0}]}, "structure": {"cell": {"a": 3.07, "c": 9.19}, "sites": [["W", "2a", 0, 0, 0], ["Mo", "2a", 0, 0, 0.326], ["Cr", "2a", 0, 0, 0.6629]], "relaxed_in": "r²SCAN", "starting_structure": "a calculated one from the Alexandria database"}, "ground_state": {"method": "r²SCAN", "program": "dft", "energy_above_hull_meV_per_atom": 156}, "notes_on_the_results": {"notes": ["By their coarse meshes of k-points, the list's energies can be several meV off.", "The magnetic order is undecided, since the lowest states are too close to rank with confidence. The values are for one of them. Spins are parallel out to 4.34 Å, and opposed in all of the Cr–Cr pairs at 5.08 Å and in none at 6.14 Å. The spins form alternating (001) layers, 4.6 Å apart. DFT often gives a metal weak moments that the real one lacks, so this one's may not be real.", "This is the lowest state found from 12 collinear starts. The list's distances and energies, per Cr, are from rougher runs with fewer k-points, on the structure relaxed from parallel spins. With the two compared states relaxed and with the full k-points, this state lies 1.9 meV per Cr below the state without moments."]}}